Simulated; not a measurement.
{"formula": "Ta4GeP", "space_group": "P4/mcc", "property": "orbital make-up of the electronic states", "method": {"name": "r²SCAN, with Löwdin's projections of the states", "program": "our DFT code", "known_error": "In our tests on 61 crystals, our DFT code and VASP agreed within 0.05 eV on a centre and 1 point on a share nine times in ten, but another choice of orbitals often changes a share by 10 to 60% of itself, and typically moves a centre by 0.1 eV, or by 0.3 for an early metal's d and 0.7 for a metal's p."}, "notes": ["Our DFT code projects the states on free atoms' orbitals, made orthogonal by Löwdin's method, and our own script averages over energy, so counts and shares are approximate.", "A shell's centre is the mean energy of the middle 80% of its filled states, over all its element's atoms, and its marks are the means around their 10% and 90% points. Its count includes its share of the bonds, so a formally empty shell has one too.", "Energies are from the Fermi level, and states are counted down to −17 eV. A shell may have gaps between its marks, so its centre is a mean and needn't be a level. Weight in a distant band can pull a mark far out, and the centre too.", "Densities of states are of both spins, and are converged to about 5%, except beside narrow peaks and in dips. Those at the Fermi level are averaged over about 0.1 eV, so beside a steep edge they take in its tail.", "The rest of the states lies in shells that aren't named, such as most elements' outer s, or in no orbital, as between the atoms. Most metals' empty p shells aren't projected on, so their neighbours' counts and shares take in part of that weight.", "These states are calculated without spin–orbit coupling, which would split Ta 5d."], "values": {"filled_shells": {"Ta 5d": {"electrons_per_atom": 4.1, "centre_eV": -2.8, "lower_mark_eV": -6.8, "upper_mark_eV": -0.6}, "Ge 4s": {"electrons_per_atom": 1.2, "centre_eV": -10.41, "lower_mark_eV": -12.5, "upper_mark_eV": -5.3}, "Ge 4p": {"electrons_per_atom": 3.0, "centre_eV": -4.7, "lower_mark_eV": -8.6, "upper_mark_eV": -2.3}, "P 3p": {"electrons_per_atom": 3.4, "centre_eV": -5.99, "lower_mark_eV": -8.7, "upper_mark_eV": -3.1}}, "states_at_the_fermi_level_per_eV_per_atom": 0.53, "mean_states_per_eV_per_atom_in_ranges_from_the_fermi_level": {"−1.5 to 0 eV": 0.47, "−0.3 to 0 eV": 0.59, "0 to 0.3 eV": 0.43, "0 to 1.5 eV": 0.58}, "shares_at_the_fermi_level_percent": {"Ta 5d": 85, "Ge 4p": 3, "P 3p": 2, "the rest": 10}, "states_at_the_fermi_level_per_eV_per_atom_of_its_element": {"Ta 5d": 0.67, "Ge 4s": 0.008, "Ge 4p": 0.11, "P 3p": 0.064}}, "structure": {"cell": {"a": 6.101, "c": 5.18}, "sites": [["Ta", "8m", 0.1732, 0.3462, 0], ["Ge", "2a", 0, 0, 0.25], ["P", "2c", 0.5, 0.5, 0.25]], "relaxed_in": "r²SCAN", "starting_structure": "a calculated one from the Alexandria database"}, "ground_state": {"method": "r²SCAN", "program": "our DFT code", "energy_above_hull_meV_per_atom": 87, "magnetic_order": "none"}, "notes_on_the_results": {"notes": ["Within 1.5 eV of the Fermi level the density of states, per eV and atom and averaged over about 0.1 eV, is highest (0.69) at +0.55 eV. Within 1.5 eV of the Fermi level it is lowest (0.30) at −1.45 eV."]}, "run_times": {"this_property": ["Our DFT code, r²SCAN single point with density of states (12 atoms, 252 k-points, 1,573-point k-mesh for the density of states): 23 s on 16 vCPUs (Intel Xeon)."]}}